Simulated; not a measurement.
{"material": "Ir(111) on TiO₂(101) (anatase structure)", "family": "metal films on oxides and halides", "design": {"metal": "Ir(111)", "substrate": "anatase(101)"}, "interface": "Ir(111) on TiO₂(101) (anatase structure)", "metal_structure": "fcc", "model": "A clean film on a clean face, at 0 K. It is strained to a common cell with at least six of its atoms to a layer, and never to a smaller one or a multiple of that, even where the two lattices match, so it usually meets the face at many different sites. The work of adhesion is the work to part them, or twice the metal's surface energy if that is less. The contact angle follows from it by the Young–Dupré equation.", "method": "r²SCAN+rVV10 with PAW at 450 eV, in the DFT code. The learned potential PET-MAD searched for the face's reconstruction and the film's placing, and DFT relaxed the lowest that it found, with the ceramic's lower half held and the film's outer layers rigid. There is no dipole correction. Each material's crystal and surface energy, and an insulator's band edges, were calculated once beforehand, and aren't among this design's timed runs.", "check_against_measurements": {"summary": "The work of adhesion was compared with published wetting, mostly read at second hand (Harding 1970, Ogino 1973, Li 1992, Gladkikh 2015, and others). Nearly all is of liquid drops, whose works were divided by 0.78, the median ratio of the liquids' measured tensions to the calculated surface energies. On 46 pairs, changes were 0.73 J/m² off, against 0.84 for predicting none, but changes of substrate alone were no better than predicting none, and Fe, Co and Ni on silica came out about 1 J/m² too low. So the least change is supported only for a change of metal. A single contact angle, fitted to all pairs, does better, at 0.60. Pairs that reacted in the laboratory were left out, though some are allowed here, such as Ti on MgO. The angle was not scored, and the height and the barrier are unchecked. Three pairs that were found later, on Y₂O₃ and BaTiO₃, were missed by 0.4 to 0.6 J/m², and leave those figures nearly as they are. Only 16 of the listed crystals were compared, so the rest are unchecked, as are films of Sb, Bi and compounds.", "properties": {"work of adhesion": {"bar": "missed, with an error in a change of 0.73 J/m² where at most 0.45 was allowed, and 73% of signs right where 80% were needed", "least_change_taken_as_resolved": "0.8 J/m²"}}, "failed": {"a work of adhesion's change between two substrates": "an error in a change of 0.68 J/m², against a bar of 0.45 and 0.60 for predicting no change"}}, "warnings": ["A barrier below about 1 eV may be no barrier at all, since r²SCAN's Fermi level stops near its own conduction edge, which lies up to 0.8 eV below HSE06's.", "There is no Hubbard U, and no spin unless the metal is a magnet, so electrons that pass to the oxide's cations are poorly described."], "work_of_adhesion_J_per_m2": 0.95, "work_to_part_J_per_m2": 0.95, "work_to_part_before_sides_relax_J_per_m2": 1.49, "work_to_part_by_PET_MAD_J_per_m2": 0.56, "given_back_as_sides_relax_J_per_m2": {"film": 0.05, "ceramic": 0.49}, "contact_angle_degrees": 132, "metal_surface_energy_J_per_m2": 2.91, "ceramic_surface_energy_mean_of_both_faces_J_per_m2": 0.91, "first_layer_above_highest_ceramic_atom_angstrom": 2.03, "first_layer_to_nearest_ceramic_atom": {"Ir–O": {"least_angstrom": 2.05, "mean_angstrom": 2.65, "film_atoms": 12, "film_atoms_near_the_least": 4, "near_means_within_angstrom": 0.35}, "Ir–Ti": {"least_angstrom": 2.67, "mean_angstrom": 3.25, "film_atoms": 12, "film_atoms_near_the_least": 3, "near_means_within_angstrom": 0.35}}, "in_the_top_angstrom_of_a_cell_of_the_bare_face": "2 O and 1 Ti", "area_angstrom2": 77.4, "film_principal_strains": [0.015, -0.002], "angle_as_laid_between_film_shortest_in_plane_bond_and_face_shortest_repeat_degrees": 9.1, "k_mesh": [5, 2, 1], "electron_barrier_with_HSE06_edges_eV": 0.48, "ceramic_HSE06_gap_on_its_mesh_eV": 3.67, "barrier_range_over_the_middle_atoms_eV": 0.28, "barrier_definition": "The bulk's HSE06 conduction edge, lined up on the electrostatic potential at the slab's middle atoms, less the slab's r²SCAN+rVV10 Fermi level. The range is the span of those atoms' line-ups. That span is between single sites of a thin, relaxed slab, and isn't the mean's error. In 173 test designs the innermost atoms alone moved the mean by at most about 0.25 eV.", "bulk_HSE06_and_r2SCAN_edges_seconds_on_16_CPUs": 140, "structure_relaxed_by_PET_MAD": {"cell_angstrom": [[-4.156, 3.543, 0.0], [-9.377, -10.629, 0.0], [0.0, 0.0, 28.97]], "elements": ["O", "O", "O", "O", "Ti", "Ti", "Ti", "Ti", "O", "O", "O", "O", "O", "O", "O", "O", "Ti", "Ti", "Ti", "Ti", "O", "O", "O", "O", "O", "O", "O", "O", "Ti", "Ti", "Ti", "Ti", "O", "O", "O", "O", "O", "O", "O", "O", "Ti", "Ti", "Ti", "Ti", "O", "O", "O", "O", "O", "O", "O", "O", "Ti", "Ti", "Ti", "Ti", "O", "O", "O", "O", "O", "O", "O", "O", "Ti", "Ti", "Ti", "Ti", "O", "O", "O", "O", "Ir", "Ir", "Ir", "Ir", "Ir", "Ir", "Ir", "Ir", "Ir", "Ir", "Ir", "Ir", "Ir", "Ir", "Ir", "Ir", "Ir", "Ir", "Ir", "Ir", "Ir", "Ir", "Ir", "Ir", "Ir", "Ir", "Ir", "Ir", "Ir", "Ir", "Ir", "Ir", "Ir", "Ir", "Ir", "Ir", "Ir", "Ir", "Ir", "Ir", "Ir", "Ir", "Ir", "Ir", "Ir", "Ir", "Ir", "Ir"], "positions_angstrom": [[-8.068, -5.076, 5.5], [-6.762, -1.533, 5.5], [-9.373, -8.618, 5.5], [-5.457, 2.01, 5.5], [-9.578, -4.518, 6.312], [-4.117, -4.518, 6.312], [-10.883, -8.061, 6.312], [-2.812, -0.976, 6.312], [-10.72, -6.11, 6.119], [-9.415, -2.567, 6.119], [-2.648, 0.976, 6.119], [-3.954, -2.567, 6.119], [-7.262, -7.383, 6.902], [-5.957, -3.84, 6.902], [-12.723, -7.383, 6.902], [-4.652, -0.298, 6.902], [-8.262, -9.027, 6.95], [-6.956, -5.484, 6.95], [-4.346, 1.602, 6.95], [-5.651, -1.941, 6.95], [-8.734, -4.829, 7.853], [-7.429, -1.286, 7.853], [-10.04, -8.372, 7.853], [-1.968, -1.286, 7.853], [-12.087, -5.606, 8.957], [-6.627, -5.606, 8.957], [-4.016, 1.48, 8.957], [-5.321, -2.063, 8.957], [-8.311, -4.986, 9.723], [-7.006, -1.443, 9.723], [-9.616, -8.528, 9.723], [-1.545, -1.443, 9.723], [-9.312, -6.629, 9.87], [-8.007, -3.086, 9.87], [-1.241, 0.457, 9.87], [-6.702, 0.457, 9.87], [-10.06, -4.339, 10.464], [-4.6, -4.342, 10.41], [-11.374, -7.88, 10.407], [-3.294, -0.8, 10.423], [-11.091, -5.98, 10.53], [-5.62, -5.975, 10.519], [-3.004, 1.112, 10.5], [-4.32, -2.435, 10.504], [-8.624, -8.901, 11.319], [-7.296, -5.327, 11.311], [-4.67, 1.721, 11.337], [-6.003, -1.847, 11.332], [-10.769, -6.166, 12.504], [-9.41, -2.501, 12.508], [-2.554, 0.966, 12.456], [-3.922, -2.6, 12.454], [-8.305, -8.976, 13.263], [-7.054, -5.436, 13.241], [-4.302, 1.552, 13.255], [-5.65, -1.965, 13.268], [-8.098, -7.05, 13.284], [-6.712, -3.548, 13.443], [-13.36, -7.162, 13.442], [-5.356, -0.071, 13.303], [-8.757, -4.788, 14.028], [-7.387, -1.288, 14.075], [-10.03, -8.401, 14.072], [-1.84, -1.358, 14.058], [-9.805, -6.427, 14.079], [-8.541, -2.861, 14.088], [-1.647, 0.573, 14.01], [-2.965, -2.93, 13.989], [-11.375, -5.56, 14.813], [-6.108, -5.92, 14.818], [-3.319, 0.937, 14.798], [-4.522, -2.274, 14.808], [-12.111, -7.626, 16.966], [-14.189, -5.871, 16.916], [-14.732, -8.49, 16.918], [-15.271, -11.145, 16.942], [-16.804, -6.694, 16.828], [-17.372, -9.394, 16.793], [-17.821, -12.068, 16.952], [-18.294, -14.733, 16.919], [-19.94, -10.281, 16.953], [-20.372, -12.959, 16.802], [-11.575, -5.024, 16.824], [-13.648, -3.224, 16.909], [-11.035, -6.459, 19.101], [-13.094, -4.688, 19.081], [-13.682, -7.333, 19.099], [-14.192, -9.991, 19.078], [-15.743, -5.575, 19.099], [-16.32, -8.217, 19.013], [-16.795, -10.846, 19.08], [-17.315, -13.55, 19.109], [-18.875, -9.105, 19.114], [-19.387, -11.782, 19.099], [-19.918, -14.456, 19.047], [-21.939, -12.682, 19.051], [-10.014, -5.28, 21.256], [-12.091, -3.509, 21.256], [-12.615, -6.166, 21.256], [-13.139, -8.823, 21.256], [-14.693, -4.395, 21.256], [-15.217, -7.052, 21.256], [-15.741, -9.709, 21.256], [-16.265, -12.366, 21.256], [-17.819, -7.938, 21.256], [-18.342, -10.595, 21.256], [-18.866, -13.252, 21.256], [-20.944, -11.48, 21.256], [-12.097, -7.642, 23.47], [-14.175, -5.871, 23.47], [-14.699, -8.528, 23.47], [-15.223, -11.185, 23.47], [-16.777, -6.757, 23.47], [-17.301, -9.414, 23.47], [-17.824, -12.071, 23.47], [-18.348, -14.728, 23.47], [-19.902, -10.3, 23.47], [-20.426, -12.957, 23.47], [-11.573, -4.985, 23.47], [-13.651, -3.214, 23.47]]}, "structure_relaxed_by_DFT": {"cell_angstrom": [[-4.156, 3.543, 0.0], [-9.377, -10.629, 0.0], [0.0, 0.0, 28.97]], "elements": ["O", "O", "O", "O", "Ti", "Ti", "Ti", "Ti", "O", "O", "O", "O", "O", "O", "O", "O", "Ti", "Ti", "Ti", "Ti", "O", "O", "O", "O", "O", "O", "O", "O", "Ti", "Ti", "Ti", "Ti", "O", "O", "O", "O", "O", "O", "O", "O", "Ti", "Ti", "Ti", "Ti", "O", "O", "O", "O", "O", "O", "O", "O", "Ti", "Ti", "Ti", "Ti", "O", "O", "O", "O", "O", "O", "O", "O", "Ti", "Ti", "Ti", "Ti", "O", "O", "O", "O", "Ir", "Ir", "Ir", "Ir", "Ir", "Ir", "Ir", "Ir", "Ir", "Ir", "Ir", "Ir", "Ir", "Ir", "Ir", "Ir", "Ir", "Ir", "Ir", "Ir", "Ir", "Ir", "Ir", "Ir", "Ir", "Ir", "Ir", "Ir", "Ir", "Ir", "Ir", "Ir", "Ir", "Ir", "Ir", "Ir", "Ir", "Ir", "Ir", "Ir", "Ir", "Ir", "Ir", "Ir", "Ir", "Ir", "Ir", "Ir"], "positions_angstrom": [[-8.068, -5.076, 5.5], [-6.762, -1.533, 5.5], [-9.373, -8.618, 5.5], [-5.457, 2.01, 5.5], [-9.578, -4.518, 6.312], [-4.117, -4.518, 6.312], [-10.883, -8.061, 6.312], [-2.812, -0.976, 6.312], [-10.72, -6.11, 6.119], [-9.415, -2.567, 6.119], [-2.648, 0.976, 6.119], [-3.954, -2.567, 6.119], [-7.262, -7.383, 6.902], [-5.957, -3.84, 6.902], [-12.723, -7.383, 6.902], [-4.652, -0.298, 6.902], [-8.262, -9.027, 6.95], [-6.956, -5.484, 6.95], [-4.346, 1.602, 6.95], [-5.651, -1.941, 6.95], [-8.734, -4.829, 7.853], [-7.429, -1.286, 7.853], [-10.04, -8.372, 7.853], [-1.968, -1.286, 7.853], [-12.087, -5.606, 8.957], [-6.627, -5.606, 8.957], [-4.016, 1.48, 8.957], [-5.321, -2.063, 8.957], [-8.311, -4.986, 9.723], [-7.006, -1.443, 9.723], [-9.616, -8.528, 9.723], [-1.545, -1.443, 9.723], [-9.312, -6.629, 9.87], [-8.007, -3.086, 9.87], [-1.241, 0.457, 9.87], [-6.702, 0.457, 9.87], [-10.06, -4.334, 10.463], [-4.597, -4.338, 10.407], [-11.381, -7.88, 10.41], [-3.3, -0.799, 10.406], [-11.076, -5.986, 10.58], [-5.616, -5.977, 10.548], [-2.996, 1.113, 10.525], [-4.311, -2.436, 10.52], [-8.644, -8.877, 11.305], [-7.308, -5.31, 11.302], [-4.679, 1.734, 11.33], [-6.016, -1.852, 11.32], [-10.803, -6.136, 12.489], [-9.434, -2.473, 12.497], [-2.57, 0.939, 12.452], [-3.929, -2.559, 12.447], [-8.325, -8.944, 13.222], [-7.095, -5.415, 13.232], [-4.288, 1.545, 13.242], [-5.652, -1.943, 13.239], [-8.157, -7.006, 13.266], [-6.737, -3.516, 13.45], [-13.366, -7.16, 13.422], [-5.39, -0.05, 13.245], [-8.785, -4.751, 14.045], [-7.413, -1.252, 14.05], [-10.07, -8.392, 14.014], [-1.782, -1.378, 14.174], [-9.808, -6.409, 14.151], [-8.544, -2.835, 14.084], [-1.608, 0.57, 14.025], [-2.954, -2.92, 13.997], [-11.418, -5.482, 14.77], [-6.161, -5.919, 14.778], [-3.338, 0.877, 14.765], [-4.521, -2.22, 14.775], [-12.109, -7.632, 16.854], [-14.191, -5.867, 16.812], [-14.73, -8.497, 16.805], [-15.276, -11.155, 16.849], [-16.821, -6.697, 16.772], [-17.387, -9.412, 16.743], [-17.802, -12.089, 16.837], [-18.294, -14.74, 16.818], [-19.941, -10.292, 16.853], [-20.373, -12.967, 16.76], [-11.581, -5.024, 16.764], [-13.656, -3.232, 16.779], [-11.048, -6.464, 18.99], [-13.105, -4.698, 18.978], [-13.678, -7.343, 18.974], [-14.196, -9.996, 18.972], [-15.745, -5.573, 18.99], [-16.301, -8.219, 18.938], [-16.795, -10.86, 18.987], [-17.325, -13.564, 18.993], [-18.879, -9.117, 19.008], [-19.39, -11.784, 18.988], [-19.917, -14.454, 18.955], [-21.956, -12.689, 18.959], [-10.013, -5.289, 21.153], [-12.091, -3.517, 21.153], [-12.615, -6.174, 21.153], [-13.139, -8.832, 21.153], [-14.693, -4.403, 21.153], [-15.216, -7.06, 21.153], [-15.74, -9.717, 21.153], [-16.264, -12.374, 21.153], [-17.818, -7.946, 21.153], [-18.342, -10.603, 21.153], [-18.866, -13.26, 21.153], [-20.944, -11.489, 21.153], [-12.097, -7.651, 23.367], [-14.175, -5.879, 23.367], [-14.699, -8.536, 23.367], [-15.222, -11.194, 23.367], [-16.776, -6.765, 23.367], [-17.3, -9.422, 23.367], [-17.824, -12.079, 23.367], [-18.348, -14.736, 23.367], [-19.902, -10.308, 23.367], [-20.426, -12.965, 23.367], [-11.573, -4.994, 23.367], [-13.651, -3.222, 23.367]]}, "run_times": ["search of a film's placings with PET-MAD (120 atoms): 121 s on 16 vCPUs (AMD EPYC).", "r²SCAN+rVV10 relaxation of a slab, 5 runs (48 to 120 atoms): 60 to 324 s each on 16 vCPUs (AMD EPYC).", "r²SCAN+rVV10 levels of a slab (120 atoms): 95 s on 16 vCPUs (AMD EPYC)."]}